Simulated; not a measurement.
{"fragment": "BO", "formula": "BO", "face": "Mo(111)", "about": "Part of a network of reactions for the thermal atomic layer deposition of Mo on itself. The slab was cut from the crystal at rev-vdW-DF2's lattice (a = 3.149 Å), and is 9.7 Å thick, with its lowest 50% of atoms held. In rev-vdW-DF2 its surface energy is 8% above that of the lowest face that was tried, (110). In rev-vdW-DF2's tests of this slab with Cl, CO and an adatom, a finer k-mesh than the energies' moved an energy of adsorption by up to 0.03 eV (1.5%), a wider cell (where the site was the same) by 0.010 eV (0.6%), and more held layers by 0.06 eV (3.7%), where the percentages are of those energies' mean size.", "method": "Plane-wave PAW DFT. rev-vdW-DF2 made the structures and vibrations, from starts that learned potentials proposed, and r²SCAN+rVV10, optB88-vdW and RPBE are single points on those structures. optB88-vdW is close kin to rev-vdW-DF2, so their agreement shows little, and RPBE has no dispersion, so it binds large fragments too weakly. A star marks what is adsorbed. Each fragment is alone in its cell on a clean face, where a film that grows is crowded and rough. Energies are electronic, with no zero-point energy unless they say so. The slab is Mo84, with its lowest 42 atoms held, in a cell of 1.20 nm² by 25 Å, with a dipole correction. Its k-mesh is 2×2 shifted for structures and 3×3 shifted for energies, which are extrapolated from a Gaussian smearing of 0.2 eV. Each energy had a search for lower electronic states. rev-vdW-DF2's also tested for a magnet, and the other methods have spin only where it found one. Free molecules and solids were relaxed in rev-vdW-DF2 too, in cells and meshes of their own, and each method has one cutoff for them and the slab. Atoms count as bonded within 1.22 times the sum of their covalent radii plus 0.1 Å, and hollows of different stacking aren't told apart. Wavenumbers are with the slab held still, so by the reduced mass the stretch of a bond to one of its atoms is too low, by up to about half where that atom is much the lighter.", "search": "The learned potential PET-MAD relaxed 40 starts, which were made by docking it at random sites. It then tried 16 changes to the lowest. Another learned potential relaxed 48 more starts. DFT relaxed 4 of the proposed structures.", "known_errors": ["Against 9 binding energies of H, O and small molecules on Ru, Rh and Ir, derived from measurements, the mean absolute error was 0.33 eV (29% of the mean size) in rev-vdW-DF2, 0.49 (43%) in r²SCAN+rVV10, 0.33 (29%) in optB88-vdW and 0.29 (25%) in RPBE. In rev-vdW-DF2, all of them were too strong. RPBE's error is mostly that of NH₃ and two alkanes, which it binds too weakly or not at all. In rev-vdW-DF2, 7 differences between them of over 0.2 eV (0.61 on average) were 25% off, and 100% had the right sign. So rev-vdW-DF2 missed our pass mark (0.2 eV and 25%, with differences under 50% off and 85% right in sign). Trends between faces are barely tested. No measured case had a halogen, a precursor or a large ligand, or was on Mo or a compound.", "No measured case had B, Si, P, a bare cluster or a C–C scission, and the error in an energy of formation grows with each atom.", "A random 75 early fragments were searched again, about three times as hard and from another seed. In rev-vdW-DF2 that found a state over 0.1 eV lower (3% of a mean formation energy) in 6 of them, by at most 0.8 eV. The larger ones among them had had about 50 to 65 starts on PET-MAD, where later ones have 112."], "formation_energy_eV": {"reaction": "BH3(g) + H2O(g) → BO* + 2.5 H2(g)", "rev-vdW-DF2": -2.86, "r²SCAN+rVV10": -3.02, "optB88-vdW": -2.79, "RPBE": -2.28, "range": "0.74 eV, 27% of their mean size (0.23 eV without RPBE)", "signs": "agree"}, "in_rev-vdW-DF2": {"bonded": "B to 6 Mo; O to 3 Mo", "bonds_to_the_slab_Å": {"B1–Mo(s)": [2.28, 2.31, 2.61, 2.61, 2.75, 2.75], "O2–Mo(s)": [2.38, 2.39, 2.4]}, "own_bonds_Å": {"B1–O2": 1.39}, "bader_charge_e": -1.08, "bader_charges_e": {"B1": 0.35, "O2": -1.43}, "work_function_eV": {"clean": 4.27, "with_it": 4.38}, "d_band_centre_of_the_bonded_atoms_when_clean_eV": -0.17, "largest_move_of_a_slab_atom_Å": 0.27, "wavenumbers_cm-1": "135 199 239 273 382 1044", "poses_and_their_eV_above_it_on_the_structures_mesh": [["B to 6 Mo; O to 3 Mo", 0.0], ["B to 4 Mo; O to 1 Mo", 0.01], ["B to 4 Mo; O to 1 Mo", 0.02]], "structure_Å": "B1 0.00 0.00 0.56; O2 0.41 -1.18 1.15; Mo(s) 0.07 -0.20 -1.71; Mo(s) -2.43 0.28 -0.69; Mo(s) 1.74 1.72 -0.69; Mo(s) -1.51 -2.06 0.04; Mo(s) -0.74 2.13 0.03; Mo(s) 2.46 -0.68 0.04; Mo(s) 0.92 -2.66 -0.68"}, "run_times": ["a search for a fragment's poses with the learned potential PET-MAD (86 atoms): 398 s on 16 vCPUs (Intel Xeon).", "relaxations with a learned potential, and not DFT (86 atoms): 7 s on one shared H100.", "rev-vdW-DF2 relaxation of a slab, 5 runs (84 to 86 atoms): 71 to 322 s each on 16 vCPUs (AMD EPYC, Intel Xeon).", "rev-vdW-DF2 single point on a slab, with a search for lower electronic states, 4 runs (84 to 86 atoms): 55 to 929 s each on 16 vCPUs (AMD EPYC, Intel Xeon).", "r²SCAN+rVV10 single point on a slab, with a search for lower electronic states, 2 runs (84 to 86 atoms): 183 to 828 s each on 16 vCPUs (AMD EPYC, Intel Xeon).", "optB88-vdW single point on a slab, with a search for lower electronic states, 2 runs (84 to 86 atoms): 81 to 138 s each on 16 vCPUs (AMD EPYC, Intel Xeon).", "RPBE single point on a slab, with a search for lower electronic states, 2 runs (84 to 86 atoms): 107 to 168 s each on 16 vCPUs (AMD EPYC, Intel Xeon).", "rev-vdW-DF2 force constants of an adsorbate by finite differences in the DFT code (86 atoms): 519 s on 16 vCPUs (AMD EPYC)."]}